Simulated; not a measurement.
{"step": "Al(N(CH3)2)(Me-amd)* → Al(N(CH3)2)* + Me-amd*", "abbreviations": {"Me-amd": "N,N'-dimethylacetamidinate, C4H9N2"}, "face": "η₂-CuAl(001)", "about": "Part of a network of reactions for the thermal atomic layer deposition of CuAl on itself. The slab was cut from the crystal at rev-vdW-DF2's lattice (a = 12.064, b = 4.085, c = 6.914 Å), and is 11.3 Å thick, with its lowest 70% of atoms held and Al and Cu outermost. That cell is monoclinic, with β = 124.9°. In rev-vdW-DF2 it had the lowest surface energy of 43 endings of 6 low-index faces that aren't polar, each in its smallest cell, at chemical potentials midway between those of the film's equilibria with its two neighbouring solids. In rev-vdW-DF2's tests of this slab with Cl, CO and an adatom, a finer k-mesh than the energies' moved an energy of adsorption by up to 0.02 eV (1.6%), a wider cell (where the site was the same) by 0.01 eV (1.1%), and more held layers by 0.05 eV (3.6%), where the percentages are of those energies' mean size. The film is taken to be this form of the crystal, though it may grow in another, or be amorphous.", "method": "Plane-wave PAW DFT in our DFT code. rev-vdW-DF2 made the structures and vibrations, from starts that learned potentials proposed, and r²SCAN+rVV10, optB88-vdW and RPBE are single points on those structures. optB88-vdW is close kin to rev-vdW-DF2, so their agreement shows little, and RPBE has no dispersion, so it binds large fragments too weakly. A star marks what is adsorbed. Each fragment is alone in its cell on a clean face, where a film that grows is crowded and rough. Energies are electronic, with no zero-point energy unless they say so. The slab is Al72Cu66, with its lowest 96 atoms held, in a cell of 1.48 nm² by 30 Å, with a dipole correction. Its k-mesh is 2×2 shifted for structures and 3×3 shifted for energies, which are extrapolated from a Gaussian smearing of 0.2 eV. Each energy had a search for lower electronic states. rev-vdW-DF2's also tested for a magnet, and the other methods have spin only where it found one. Wavenumbers are with the slab held still, so by the reduced mass the stretch of a bond to one of its atoms is too low, by up to about half where that atom is much the lighter. Reactants and products are each at their lowest found, and apart, from runs that aren't among those timed here. Atoms count as bonded within 1.22 times the sum of their covalent radii plus 0.1 Å, and hollows of different stacking aren't told apart.", "search": "The learned potential PET-MAD began 32 scans, and refined the lowest, which it also tried at 24 other places. Another learned potential climbed from 32 copies of the lowest tops. DFT tried 2 of the lowest paths, and a lower one may exist. Moves between sites and conformers are taken to be faster than the step. One calculator jumped between all these structures, which is the likely cause of any warning on its trajectory's energy.", "known_errors": ["Against 15 barriers of small molecules on Ru, Rh, Ir and NiAl, derived from measurements (three are those of functionals that match molecular beams, one of them RPBE), the mean absolute error was 0.41 eV (46% of the mean size) in rev-vdW-DF2, 0.50 (55%) in r²SCAN+rVV10, 0.35 (39%) in optB88-vdW and 0.16 (18%) in RPBE. On average rev-vdW-DF2 put the 7 from the gas 0.56 eV (77%) too low, the 5 splittings on the surface 0.29 eV (31%) too low and the 3 recombinations 0.28 eV (22%) too high. In rev-vdW-DF2, 29 differences between them of over 0.2 eV (0.87 on average) were 58% off, and 86% had the right sign. So rev-vdW-DF2 missed our pass mark (0.2 eV and 25%, with differences under 50% off and 85% right in sign). RPBE met it. Trends between faces are barely tested. No measured case had a halogen, a precursor or a large ligand, or was on Mo or a silicide.", "In all 26 whole reactions that were checked against tabulated enthalpies (of metal halides, carbonyls and RuO₄), all four methods put the way from the gaseous precursor to the film too far uphill, by a mean 1.6 to 1.9 eV a molecule (47% to 57% of the mean size). Their spread doesn't show this error, and how it's shared among the steps is unknown.", "A random 162 steps were searched again on PET-MAD alone, about three times as hard and from another seed. In rev-vdW-DF2 its top was over 0.1 eV lower (about 14% of a typical barrier) in 24, and that much higher in 11. Only 10 of the lower ones were converged saddles that lead to the products, and those were at most 0.5 eV lower.", "As a test of the program alone, VASP made r²SCAN+rVV10 single points on the same structures for 1099 steps of smaller fragments without spin. Its barriers differed from our DFT code's by a mean 0.004 eV (0.6% of their mean size), and by at most 0.03."], "outcome": "The top is a saddle that was converged on DFT's forces, with a negative curvature along its mode. DFT relaxations from its two sides gave the structures before and after it. Those could stop at 0.05 eV/Å, so either may be a shelf and no true minimum. It's the highest point of a path of several stages, not all of which DFT followed.", "top_above_the_reactants_eV": {"r²SCAN+rVV10": 1.05, "optB88-vdW": 1.22, "RPBE": 1.21}, "reaction_energy_eV": {"rev-vdW-DF2": -0.25, "r²SCAN+rVV10": -0.25, "optB88-vdW": -0.2, "RPBE": -0.32, "range": "0.12 eV, 47% of their mean size (0.05 eV without RPBE)", "signs": "agree"}, "rates": {"about": "By transition-state theory, at kT/h over the highest in free energy of the top and the two sides, with no tunnelling, diffusion or count of equivalent paths. Where two fragments meet, a constant is per site, and is to be multiplied by both coverages. The adsorbate's atoms vibrate harmonically on a rigid slab, with imaginary modes and those under 50 cm⁻¹ raised to that, which understates the entropy of what is loosely bound.", "°C": [200, 300, 400], "forward": {"rev-vdW-DF2_zero_point_change_to_the_top_eV": 0.04, "rev-vdW-DF2_prefactor_over_the_top_at_300_°C_per_s": "1.5e+12", "log10_rate_constant_per_s": {"rev-vdW-DF2": [0.1, 2.2, 3.7], "r²SCAN+rVV10": [0.5, 2.5, 3.9], "optB88-vdW": [-1.3, 1.1, 2.7], "RPBE": [-1.3, 1.1, 2.7], "range": [1.8, 1.4, 1.2], "range_without_RPBE": [1.8, 1.4, 1.2]}}, "backward": {"rev-vdW-DF2_zero_point_change_to_the_top_eV": -0.01, "rev-vdW-DF2_prefactor_over_the_top_at_300_°C_per_s": "7.3e+11", "log10_rate_constant_per_s": {"rev-vdW-DF2": [-2.3, 0.2, 1.9], "r²SCAN+rVV10": [-2.0, 0.4, 2.1], "optB88-vdW": [-3.1, -0.5, 1.3], "RPBE": [-4.4, -1.6, 0.4], "range": [2.4, 2.0, 1.7], "range_without_RPBE": [1.1, 0.9, 0.8]}}}, "in_rev-vdW-DF2": {"apart": {"Al(N(CH3)2)(Me-amd)*": "Al to 2 Al and 1 Cu; N to 1 Al (×2); C to 1 Al", "Al(N(CH3)2)*": "Al to 3 Al and 2 Cu; N to 1 Al", "Me-amd*": "N to 1 Al (×2)"}, "along_the_path": {"before": {"eV_against_the_top_on_the_structures_mesh": -0.58, "parting_Al1–N15_Å": 1.9, "bonded": "Al to 3 Al and 2 Cu; N to 1 Al (×2)"}, "top": {"eV_against_the_top_on_the_structures_mesh": 0.0, "parting_Al1–N15_Å": 2.1, "bonded": "Al to 3 Al and 2 Cu; N to 1 Al (×3)"}, "after": {"eV_against_the_top_on_the_structures_mesh": -0.46, "parting_Al1–N15_Å": 3.38, "bonded": "Al to 3 Al and 2 Cu; N to 1 Al (×3)"}}, "at_the_top": {"bonds_to_the_slab_Å": {"Al1–Cu(s)": [2.53, 2.58], "Al1–Al(s)": [2.58, 2.78, 2.87], "N6–Al(s)": [2.05], "N15–Al(s)": [2.42], "N21–Al(s)": [1.99]}, "own_bonds_Å": {"Al1–N6": 1.94, "C2–N6": 1.48, "N6–C7": 1.48, "Al1–N15": 2.1, "C11–N15": 1.49, "N15–C16": 1.38, "C16–C17": 1.51, "C16–N21": 1.33, "N21–C22": 1.48}, "bader_charge_e": -0.56, "bader_charges_e": {"Al1": 1.38, "C2": 0.29, "N6": -1.53, "C7": 0.29, "C11": 0.26, "N15": -1.35, "C16": 0.97, "C17": 0.01, "N21": -1.33, "C22": 0.29}, "work_function_eV": {"clean": 4.1, "with_it": 2.95}, "d_band_centre_of_the_bonded_atoms_when_clean_eV": -3.66, "largest_move_of_a_slab_atom_Å": 0.38, "wavenumbers_cm-1": "11 75 78 91 106 134 141 146 160 194 200 226 233 243 257 268 271 296 312 347 376 387 415 492 503 535 541 612 799 890 933 995 1009 1020 1068 1074 1076 1078 1096 1103 1133 1137 1206 1284 1348 1363 1382 1395 1408 1411 1413 1420 1426 1433 1433 1443 1446 1450 1473 1490 2883 2888 2901 2911 2948 2951 2954 2963 2969 2982 2988 2988 3017 3025 3093", "structure_Å": "Al1 0.00 0.00 1.34; C2 2.16 1.19 2.99; H3 2.00 2.16 2.48; H4 3.22 1.12 3.25; H5 1.56 1.16 3.92; N6 1.79 0.08 2.09; C7 2.21 -1.19 2.73; H8 1.75 -1.28 3.73; H9 1.89 -2.05 2.13; H10 3.31 -1.22 2.82; C11 -2.01 0.99 2.98; H12 -2.17 -0.01 2.56; H13 -2.97 1.52 2.91; H14 -1.73 0.87 4.04; N15 -0.94 1.67 2.20; C16 -0.61 2.91 2.68; C17 -1.31 3.37 3.94; H18 -0.98 2.79 4.82; H19 -1.14 4.43 4.15; H20 -2.39 3.22 3.84; N21 0.25 3.76 2.10; C22 0.74 4.87 2.93; H23 0.03 5.71 2.99; H24 1.65 5.27 2.45; H25 1.01 4.54 3.94; Cu(s) 0.12 -0.28 -1.23; Al(s) 0.01 -2.51 -0.04; Al(s) -1.46 1.51 -0.16; Cu(s) -1.97 -0.98 0.08; Al(s) 2.50 0.41 0.20; Al(s) 0.88 4.10 0.25"}}, "notes": ["Whatever has over nine atoms other than H is in a wider cell than the rest. Each energy is taken against its own cell's clean slab."], "doubts": ["Some of these results are doubtful; see the notes after them."], "notes_on_the_results": {"doubts": ["On a rigid slab the saddle has no imaginary mode, so its lowest one is left out of the rates."]}, "run_times": ["a search for a fragment's poses with the learned potential PET-MAD (163 atoms): 2,011 s on 16 vCPUs (Intel Xeon).", "a search for a step's saddles with the learned potential PET-MAD (163 atoms): 5,947 s on 16 vCPUs (Intel Xeon).", "rev-vdW-DF2 search for a saddle and its ends in our DFT code, with the learned potential PET-MAD choosing the steps (163 atoms): 2,297 s on 16 vCPUs (AMD EPYC).", "rev-vdW-DF2 relaxation of a slab in our DFT code (138 atoms): 83 s on 16 vCPUs (AMD EPYC).", "rev-vdW-DF2 single point on a slab in our DFT code, with a search for lower electronic states, 3 runs (138 to 163 atoms): 58 to 2,122 s each on 16 vCPUs (AMD EPYC, Intel Xeon).", "r²SCAN+rVV10 single point on a slab in our DFT code, with a search for lower electronic states, 2 runs (138 to 163 atoms): 311 to 927 s each on 16 vCPUs (AMD EPYC, Intel Xeon).", "optB88-vdW single point on a slab in our DFT code, with a search for lower electronic states, 2 runs (138 to 163 atoms): 98 to 238 s each on 16 vCPUs (AMD EPYC, Intel Xeon).", "RPBE single point on a slab in our DFT code, with a search for lower electronic states, 2 runs (138 to 163 atoms): 127 to 166 s each on 16 vCPUs (Intel Xeon).", "searches for saddles and their ends with a learned potential, and not DFT (163 atoms): 12 s on one shared H100.", "rev-vdW-DF2 force constants of an adsorbate by finite differences in our DFT code, 5 runs (163 atoms): 1,040 to 2,235 s each on 16 vCPUs (AMD EPYC, Intel Xeon)."]}